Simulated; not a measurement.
{"reaction": "GeH3(nPr) → GeH4 + propene", "what": "β-Hydride elimination from nPr in propylgermane, in the gas", "ligands": {"nPr": "propyl"}, "about": "Each species is calculated as one uncharged molecule in vacuum, in its lowest form found, whatever its form in a real solid, liquid or vapour. Molecules are chosen to fill series, and some have never been made.", "series": ["β-Hydride elimination from nPr in MH3(nPr), in the gas", "β-Hydride elimination from X in GeH3X, in the gas", "β-Hydride elimination from nPr in Ge(nPr)Z3, in the gas"], "method": {"program": "Our DFT code, in Gaussian basis sets, with all electrons and scalar relativity (X2C).", "structures": "Shapes, conformers and spins were searched with the learned potential OrbMol-v2. The lowest few of each spin were then relaxed in PBE0-D3(BJ), which also gave the harmonic vibrations. That used x2c-TZVPPall on C and H, and the energies' basis on other atoms.", "energies": "Single points on those structures, each with a search for lower electronic states, in x2c-TZVPPall (quadruple zeta from K on) with added diffuse functions, and with no counterpoise correction. Open shells are unrestricted, and so is a singlet where that lowers it. Each species has the spin that is lowest in ωB97M-V, which is the main method. ωB97M(2) is a double hybrid.", "CCSD(T)": "On restricted Hartree–Fock orbitals, in x2c-TZVPPall, plus MP2's change on going to x2c-QZVPPall with added diffuse functions. Hf to Hg instead have cc-pwCVTZ-PP and cc-pwCVQZ-PP, with core potentials. The valence is correlated, with any shells just under it, and the rest is frozen. It isn't extrapolated to a complete basis.", "ωB97M-V in PySCF": "A repeat in a second code, PySCF, on the same structures, in def2-TZVPPD, which has core potentials beyond Kr and otherwise no relativity.", "thermal_terms": "An ideal gas at 1 bar, of rigid rotors with PBE0-D3(BJ)'s unscaled harmonic vibrations. The entropy of modes under about 100 cm⁻¹ is damped by Grimme's formula. Only one conformer counts, so entropies and free energies of floppy molecules are rough. All the methods share these terms, and the spin–orbit shift.", "charges_and_bond_orders": "Intrinsic charges and spin populations come from our DFT code's own form of intrinsic atomic orbitals, and bond orders are Wiberg–Mayer indices in similar orbitals.", "spin_orbit_coupling": "Only degenerate radicals' first-order lowering is counted, from their PBE0 orbitals, or for a free atom from our DFT code's built-in PBE atom."}, "check_against_measurements": "This kind of step is unchecked, as the check had no such case. On 16 measured enthalpies of reductive elimination (of H2, CH4, SiH4 or a halogen, mostly from groups 13 and 14), ωB97M-V is off by a mean of 11 kJ/mol (3.7%), and passes the marks that were set beforehand.", "check_of_the_search": "Of 139 random reactions that were searched again, with 2.5 times the effort and other random starts, 0 of 263 species and 2 of 32 saddles came out over 4 kJ/mol lower. The largest fall in a barrier was 41 kJ/mol (13%). The reaction enthalpies moved by a mean of 0.1 kJ/mol (0.04%). That leaves out 1 whose repeat hadn't ended.", "products_less_reactants": {"enthalpy_at_298_K_kJ_per_mol": {"ωB97M-V": 98.7, "PBE0-D3(BJ)": 110.0, "r²SCAN-D4": 100.4, "ωB97M(2)": 101.4, "CCSD(T)": 98.6, "ωB97M-V in PySCF": 101.0}, "agreement": "The 6 values agree on its sign. They span 11 kJ/mol, or 12% of ωB97M-V's.", "its_parts_kJ_per_mol": {"ωB97M-V electronic energy": 115.2, "spin–orbit shift": 0.0, "PBE0-D3(BJ) zero-point energy": -19.8, "heating to 298 K": 3.3}, "PBE0-D3(BJ)_entropy_at_298_K_J_per_mol_K": 141, "ωB97M-V_Gibbs_energy_at_1_bar_kJ_per_mol": {"298 K": 57, "500 K": 27, "700 K": -2}, "D3(BJ)_dispersion's_part_of_PBE0's_value_kJ_per_mol": 8.2}, "barrier": {"path": "One step, in the reactant's spin, in which a hydrogen moves from the ligand's β carbon to the centre, through a four-membered ring. No other mechanism was searched, and one may be faster.", "search": "It's the lowest found in 16 tries with the learned potential OrbMol-v2, refined in ωB97M-V. It was followed downhill to both sides in ωB97M-V too.", "check_against_measurements": "This reaction counts as unchecked, as the check had too few cases like it. A check on 9 measured activation energies (of β-hydride elimination from alkyls of B, Al and Ga, and of the decay of SiH4, Si2H6 and GeH4) missed its marks, as only 5 gave a saddle in PBE0. With ωB97M-V added for such saddles, 9 of the same cases give one, and ωB97M-V is off by a mean of 10 kJ/mol (6.3%), and most on Si2H6, whose saddle lies under its products. Its changes between like molecules are 83% off, and too few are clear for a verdict.", "notes": ["PBE0-D3(BJ) gave no saddle here that could be followed down to both sides, so for this barrier the structures and vibrations of the saddle and the reactants are ωB97M-V's."], "from_the_separate_reactants_to_the_saddle_without_tunnelling": {"enthalpy_at_298_K_kJ_per_mol": {"ωB97M-V": 335.9, "PBE0-D3(BJ)": 320.8, "r²SCAN-D4": 309.7, "ωB97M(2)": 341.7, "CCSD(T)": 333.9, "ωB97M-V in PySCF": 333.7}, "agreement": "The 6 values agree on its sign. They span 32 kJ/mol, or 10% of ωB97M-V's.", "its_parts_kJ_per_mol": {"ωB97M-V electronic energy": 352.1, "spin–orbit shift": 0.0, "ωB97M-V zero-point energy": -15.4, "heating to 298 K": -0.8}, "ωB97M-V_entropy_at_298_K_J_per_mol_K": 0, "ωB97M-V_Gibbs_energy_at_1_bar_kJ_per_mol": {"298 K": 336, "500 K": 336, "700 K": 336}, "D3(BJ)_dispersion's_part_of_PBE0's_value_kJ_per_mol": -2.3}, "saddle_in_ωB97M-V_with_PBE0's_charges_and_orders": {"imaginary_wavenumber_cm⁻¹": 1236, "breaking": [{"bond": "C–H", "length_Å": 1.429, "order": 0.44}, {"bond": "Ge–C", "length_Å": 2.448, "order": 0.59}], "forming": [{"bond": "Ge–H", "length_Å": 1.754, "order": 0.51}], "moving_hydrogen's_intrinsic_charge_e": 0.03, "centre's_intrinsic_charge_e": 0.34, "atoms_Å": "Ge 0.000 0.000 0.000; H 0.029 -1.218 0.972; H -0.468 1.151 0.869; H 0.127 -0.618 -1.375; C 0.350 3.373 -0.754; C 0.116 2.083 -1.504; C -1.176 1.528 -1.509; H -0.153 4.202 -1.252; H -0.065 3.295 0.253; H 1.410 3.608 -0.670; H 0.984 1.257 -0.726; H 0.711 1.935 -2.402; H -1.950 1.985 -0.909; H -1.509 0.921 -2.337"}}, "rates": {"method": "Transition-state theory for this one path, with no tunnelling or recrossing. It's capped where the step or its reverse would outrun the collisions of hard spheres 5 Å across. It's the forward rate alone, in the high-pressure limit, so a small molecule at a reactor's pressure can be far slower, and a surface far faster. The rates aren't checked against measurements, and an error of 10 kJ/mol changes one 8-fold at 300 °C. The methods share their entropies, whose error can be tenfold too, and isn't in the spread.", "200 °C": {"log10_of_the_rate_per_s": {"ωB97M-V": -24.1, "PBE0-D3(BJ)": -22.4, "r²SCAN-D4": -21.2, "ωB97M(2)": -24.8, "CCSD(T)": -23.9}, "spread_across_methods_in_powers_of_ten": 3.5, "in_ωB97M-V": {"set_by": "the saddle", "ΔH_kJ_per_mol": 336, "log10_of_the_prefactor_of_exp(−ΔH/RT)_per_s": 13.0}}, "300 °C": {"log10_of_the_rate_per_s": {"ωB97M-V": -17.6, "PBE0-D3(BJ)": -16.2, "r²SCAN-D4": -15.2, "ωB97M(2)": -18.1, "CCSD(T)": -17.4}, "spread_across_methods_in_powers_of_ten": 2.9, "in_ωB97M-V": {"set_by": "the saddle", "ΔH_kJ_per_mol": 336, "log10_of_the_prefactor_of_exp(−ΔH/RT)_per_s": 13.1}}, "400 °C": {"log10_of_the_rate_per_s": {"ωB97M-V": -12.9, "PBE0-D3(BJ)": -11.8, "r²SCAN-D4": -10.9, "ωB97M(2)": -13.4, "CCSD(T)": -12.8}, "spread_across_methods_in_powers_of_ten": 2.5, "in_ωB97M-V": {"set_by": "the saddle", "ΔH_kJ_per_mol": 336, "log10_of_the_prefactor_of_exp(−ΔH/RT)_per_s": 13.1}}}, "species": [{"species": "GeH3(nPr)", "name": "propylgermane", "formula": "C3H10Ge", "spin": "singlet", "starts_relaxed": {"by the learned potential": 24, "by DFT, until clearly higher": 3}, "in_PBE0-D3(BJ)": {"bonds_to_the_centre": [{"ligand": "H", "count": 3, "distances_Å": {"Ge–H": 1.53}, "bond_order": 0.97, "relaxed_force_constant_N_per_m": 265, "ligand's_intrinsic_charge_e": -0.09}, {"ligand": "nPr", "count": 1, "distances_Å": {"Ge–C": 1.952}, "bond_order": 0.94, "relaxed_force_constant_N_per_m": 255, "ligand's_intrinsic_charge_e": -0.2}], "angles_degrees": {"C–Ge–H": [110, 111], "H–Ge–H": [108, 109]}, "centre's_charge_e": {"intrinsic": 0.49, "Bader": 1.42}, "dipole_moment_D": 0.86, "highest_filled_level_eV": -8.25, "orbital_gap_eV": 8.05, "zero_point_energy_kJ_per_mol": 306.9, "entropy_at_298_K_J_per_mol_K": 341, "strongest_harmonic_infrared_bands_[cm⁻¹,km/mol]": [[836, 169], [893, 50], [2135, 379], [3038, 38], [3116, 81]], "atoms_Å": "Ge 0.000 0.000 0.000; H -1.262 -0.861 0.097; H 0.744 -0.069 1.337; H 0.910 -0.585 -1.085; C 0.416 4.195 -0.853; C 0.777 2.756 -0.520; C -0.445 1.853 -0.424; H -0.107 4.256 -1.810; H -0.241 4.619 -0.090; H 1.305 4.827 -0.917; H 1.330 2.728 0.424; H 1.462 2.367 -1.281; H -1.131 2.218 0.346; H -1.000 1.857 -1.366"}}, {"species": "GeH4", "name": "germane", "formula": "H4Ge", "spin": "singlet", "starts_relaxed": {"by the learned potential": 16, "by DFT, until clearly higher": 3}, "in_PBE0-D3(BJ)": {"bonds_to_the_centre": [{"ligand": "H", "count": 4, "distances_Å": {"Ge–H": 1.525}, "bond_order": 0.98, "relaxed_force_constant_N_per_m": 272, "ligand's_intrinsic_charge_e": -0.08}], "angles_degrees": {"H–Ge–H": [109, 110]}, "centre's_charge_e": {"intrinsic": 0.33, "Bader": 1.37}, "dipole_moment_D": 0.0, "highest_filled_level_eV": -9.63, "orbital_gap_eV": 9.37, "zero_point_energy_kJ_per_mol": 77.8, "entropy_at_298_K_J_per_mol_K": 217, "strongest_harmonic_infrared_bands_[cm⁻¹,km/mol]": [[822, 287], [2170, 375]], "atoms_Å": "Ge 0.000 0.000 0.000; H 1.116 -0.824 -0.632; H 0.448 1.453 0.119; H -0.317 -0.553 1.386; H -1.247 -0.076 -0.874"}}, {"species": "propene", "name": "propene", "formula": "C3H6", "smiles": "C=CC", "spin": "singlet"}], "run_times": ["search over shapes, conformers and spins, with the learned potential OrbMol-v2, 3 runs (5 to 14 atoms): 17 to 65 s each on 4 vCPUs (AMD EPYC).", "PBE0-D3(BJ) relaxations and vibrations, in our DFT code, 3 runs (5 to 14 atoms): 12 to 207 s each on 4 vCPUs (AMD EPYC).", "single points in four functionals, with PBE0's charges and bond orders, in our DFT code, 5 runs (5 to 14 atoms): 11 to 102 s each on 4 vCPUs (AMD EPYC).", "CCSD(T) in a triple-zeta basis, and MP2 in a quadruple-zeta one, in our DFT code, 3 runs (14 atoms): 50 to 55 s each on 16 vCPUs (AMD EPYC).", "CCSD(T) in a triple-zeta basis, and MP2 in a quadruple-zeta one, in our DFT code (5 atoms): 5 s on 4 vCPUs (AMD EPYC).", "CCSD(T) in a triple-zeta basis, and MP2 in a quadruple-zeta one, in our DFT code (9 atoms): 7 s on 8 vCPUs (AMD EPYC).", "search for the saddle point, with the learned potential OrbMol-v2 (14 atoms): 196 s on 4 vCPUs (AMD EPYC).", "PBE0-D3(BJ) saddle search and vibrations, in our DFT code (14 atoms): 401 s on 4 vCPUs (AMD EPYC).", "ωB97M-V saddle search, relaxations and vibrations, in our DFT code (14 atoms): 524 s on 8 vCPUs (AMD EPYC)."]}